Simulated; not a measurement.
{"formula": "Ba2Sn3O8", "space_group": "C2/m", "property": "point defect", "of": {"defect": "Sn on Ba's site"}, "method": {"name": "HSE06 supercell at one k-point, with the atoms held where r²SCAN left them after a search in PBEsol, and corrected for its size", "program": "VASP 6.6.1, with our DFT code for the band gap and the permittivities, and pydefect 0.10.1 for the correction", "known_error": "This sort of defect wasn't checked systematically, but donors' levels deeper than 0.1 eV were 0.3 eV from measured ones on average, and anion vacancies' 0.5 eV."}, "notes": ["Charges from +2 to 0 were calculated, in a supercell of 65 atoms whose images lie 10.2 Å apart. There, at one mean-value k-point, away from Γ, VASP relaxed twelve defect structures with PBEsol, and then, with r²SCAN, the best at each charge that the defect held. A relaxation stops, often at its first step in the second functional, once it is predicted to gain under 4 meV more in the first or 8 meV in the second, and that gain is counted. One that runs out of steps may have up to 50 meV left. The size correction (after Kumagai and Oba) uses a static permittivity of 9.3 to 10.4 by axis.", "VASP then ran HSE06 on three of the defect's structures and on the perfect cell, with the atoms held. Those are the states that were stable in r²SCAN or might become so, and the hybrid hasn't tested any other charge. The valence-band top is the perfect cell's highest level, moved by r²SCAN's step from its k-point to the true top, and the gap of 3.9 eV is HSE06's by our DFT code. These values leave out spin–orbit coupling, which hardly changes the ground state's gap.", "Only the nearest neighbours are listed, so longer bonds may be left out.", "The remaining notes are on the crystal's structure and ground state.", "The gap in r²SCAN is typically 20 to 30% too narrow, by our tests."], "caution": "Some of these results are doubtful; see the notes after them.", "values": {"host_band_gap_eV": 3.87, "stable_charges": [2, 0], "further_charges_may_be_stable": true, "transition_levels": [{"charges": "+2/0", "above_valence_band_eV": 1.66, "below_conduction_band_eV": 2.2}]}, "structure": {"cell": {"a": 12.628, "b": 6.49, "c": 5.475, "beta": 110.01}, "sites": [["Ba", "4i", 0.2822, 0, 0.832], ["Sn", "2a", 0, 0, 0], ["Sn", "4h", 0, 0.2594, 0.5], ["O", "4i", 0.0914, 0, 0.4031], ["O", "4i", 0.3966, 0, 0.5215], ["O", "8j", 0.0929, 0.2169, 0.8853]], "relaxed_in": "r²SCAN", "starting_structure": "a calculated one, made by putting other elements into a structure from the Materials Project or the Crystallography Open Database and relaxing it with the learned potential PET-OMat"}, "ground_state": {"method": "r²SCAN", "program": "our DFT code", "energy_above_hull_meV_per_atom": 46, "magnetic_order": "none"}, "notes_on_the_results": {"notes": ["As the Fermi level rises through the gap, the defect's charge goes from +2 to 0. (+2/0) lies 1.66 eV above the valence-band top and 2.20 eV below the conduction-band bottom. It takes more than one electron at once, but there the charge +1 lies 0.06 eV higher, so near that a negative U isn't shown. No negative state was found to be stable in the gap.", "Counting from the valence-band top, the study from r²SCAN's energies, in the same gap, has (+2/0) at 1.70 eV.", "At a charge of +2, it has 4 O at 2.02 to 2.05 Å, where Ba had 6 O at 2.57 to 2.87 Å (of which 2 O are now 3.09 to 3.48 Å away), and lies 0.5 Å off the site, and one O atom has moved 1.1 Å towards the defect's site. At a charge of 0, it has 3 O at 2.15 to 2.18 Å, where Ba had 6 O at 2.57 to 2.87 Å (of which 3 O are now 3.20 to 3.53 Å away), and lies 0.5 Å off the site.", "No run was made at a negative charge, since the search stops where PBEsol shows no level of the defect's own for more electrons, so such a state isn't ruled out.", "HSE06 often makes so wide a gap too narrow, by a few tenths of an eV or, in the widest, by over 2 eV, so levels may lie further from one edge or both than is given, and one just inside the true gap may be missed."]}, "run_times": {"this_property": ["Our DFT code, r²SCAN single point (13 atoms, 48 k-points): 6 s on 4 vCPUs (AMD EPYC 9R45).", "Our DFT code, HSE06 single point with band energies (13 atoms, 48 k-points, bands at 3 k-points): 82 s on 16 vCPUs (AMD EPYC).", "Our DFT code, r²SCAN single point with band energies (13 atoms, 100 k-points, bands at 4 k-points): 16 s on 4 vCPUs (AMD EPYC).", "Our DFT code, r²SCAN DFPT Γ-point phonons, permittivity and Born charges with their ground state (13 atoms, 48 k-points, further k-points of its own for the field's response): 29 s on 16 vCPUs (AMD EPYC).", "pydefect, finite-size charge corrections, 10 runs: 1 to 3 s each on 4 vCPUs, summing to 21 s.", "Its runs, timed or not, include those on the perfect crystal, and the semilocal search for the defect's structures."]}}